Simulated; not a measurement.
{"formula": "Hf2TiNi2Pd2As4", "space_group": "Pm", "property": "electric field gradients and quadrupole couplings", "method": {"name": "r²SCAN", "program": "our DFT code", "known_error": "In our tests on 74 crystals, 83 quadrupole couplings of various elements lay typically 10% from the measured ones, and within 25% four times in five, though small ones can be far off."}, "notes": ["The gradients are for atoms at rest. Vzz is the tensor's principal value of largest size. A coupling is the size of eQVzz/h, for the isotope's tabulated quadrupole moment Q (Stone, IAEA, INDC(NDS)-0833, 2021). A site's number counts its element's sites in the structure's order.", "Spin–orbit coupling is left out, which can move the gradients at and beside Hf. In our tests it moved some heavy elements' by next to nothing, and Bi's in Bi₂Se₃ by over half."], "caution": "Some of these results are doubtful; see the notes after them.", "structure": {"cell": {"a": 6.36, "b": 3.784, "c": 7.47, "beta": 91.65}, "sites": [["Hf", "1a", 0, 0, 0], ["Hf", "1b", 0.0731, 0.5, 0.3702], ["Ti", "1a", 0.5013, 0, 0.8689], ["Ni", "1a", 0.3919, 0, 0.2426], ["Ni", "1b", 0.6819, 0.5, 0.1249], ["Pd", "1a", 0.8991, 0, 0.6174], ["Pd", "1b", 0.1838, 0.5, 0.7461], ["As", "1a", 0.3319, 0, 0.5524], ["As", "1a", 0.7657, 0, 0.3], ["As", "1b", 0.308, 0.5, 0.0687], ["As", "1b", 0.7613, 0.5, 0.8138]], "relaxed_in": "r²SCAN", "starting_structure": "a calculated one from the Open Quantum Materials Database"}, "values": {"sites": {"Hf1": {"Vzz_1e21_V_per_m2": -8.41, "asymmetry": 0.21, "isotope": "177Hf", "quadrupole_coupling_size_MHz": 686, "highest_NQR_line_MHz": 146}, "Hf2": {"Vzz_1e21_V_per_m2": -13.1, "asymmetry": 0.78, "isotope": "177Hf", "quadrupole_coupling_size_MHz": 1069, "highest_NQR_line_MHz": 214}, "Ti": {"Vzz_1e21_V_per_m2": -0.76, "asymmetry": 0.99, "isotope": "49Ti", "quadrupole_coupling_size_MHz": 4.52, "highest_NQR_line_MHz": 0.867}, "Ni1": {"Vzz_1e21_V_per_m2": 1.33, "asymmetry": 0.98, "isotope": "61Ni", "quadrupole_coupling_size_MHz": 5.22, "highest_NQR_line_MHz": 3.0}, "Ni2": {"Vzz_1e21_V_per_m2": 0.89, "asymmetry": 0.12, "isotope": "61Ni", "quadrupole_coupling_size_MHz": 3.5, "highest_NQR_line_MHz": 1.75}, "Pd1": {"Vzz_1e21_V_per_m2": null}, "Pd2": {"Vzz_1e21_V_per_m2": null}, "As1": {"Vzz_1e21_V_per_m2": 15.2, "asymmetry": 0.67, "Vzz_axis": "at 51° to its shortest bond (to Ni)", "isotope": "75As", "quadrupole_coupling_size_MHz": 114, "highest_NQR_line_MHz": 61.3}, "As2": {"Vzz_1e21_V_per_m2": -1.09, "asymmetry": 0.86, "Vzz_axis": "along b", "isotope": "75As", "quadrupole_coupling_size_MHz": 8.23, "highest_NQR_line_MHz": 4.59}, "As3": {"Vzz_1e21_V_per_m2": 3.77, "asymmetry": 0.24, "Vzz_axis": "towards a neighbouring Pd", "isotope": "75As", "quadrupole_coupling_size_MHz": 28.4, "highest_NQR_line_MHz": 14.3}, "As4": {"Vzz_1e21_V_per_m2": 11.0, "asymmetry": 0.07, "Vzz_axis": "at 13° to its shortest bond (to Ni)", "isotope": "75As", "quadrupole_coupling_size_MHz": 82.4, "highest_NQR_line_MHz": 41.2}}}, "ground_state": {"method": "r²SCAN", "program": "our DFT code", "energy_above_hull_meV_per_atom": 13, "magnetic_order": "none"}, "notes_on_the_results": {"notes": ["In 10²¹ V/m², Vzz comes out as −4.66 (asymmetry 0.02) at Pd1 and +3.09 (asymmetry 0.13) at Pd2. That isn't given as a value, since it's what is left of large parts that cancel, on which our codes have disagreed.", "By Löwdin's projections, As1's p orbital along the axis of Vzz holds 1.14 electrons, and the two across it 1.31 each on average; As3's p orbital along the axis of Vzz holds 1.31 electrons, and the two across it 1.32 each on average; As4's p orbital along the axis of Vzz holds 1.22 electrons, and the two across it 1.31 each on average. These counts move charge from anions to cations, so they compare only between sites with like neighbours, and to about 0.03 electron. In our tests an imbalance of under 0.2 electron followed the gradient poorly.", "The gradient at Ni1 and Ni2 is less sure than the known error says. In our repeats of gradients over 0.3 × 10²¹ V/m² that passed our other checks, our DFT code's and VASP's sizes differed by over a quarter at 17 of 48 sites of Ni and 12 of 44 of Ir, against 4% of all others.", "At Hf1, Hf2, Ti, Ni1 and Ni2, a coarser mesh of k-points may change the gradient by up to a quarter, or by 0.04 × 10²¹ V/m² where it is small.", "Where the asymmetry is near 1, Vzz's sign and axis say little."]}, "run_times": {"this_property": ["Our DFT code, r²SCAN single point with electric field gradients, 2 runs (11 atoms): 36 s (480 k-points) and 50 s (1,008 k-points) on 16 vCPUs (AMD EPYC).", "Our DFT code, r²SCAN single point (11 atoms, 480 k-points): 38 s on 16 vCPUs (AMD EPYC).", "Together these used 33 vCPU-minutes."]}}